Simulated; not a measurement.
{"material": "amorphous Mg₀.₉Ge₀.₁O₀.₆₇N₀.₂₉ on Si", "family": "amorphous insulators on silicon, germanium and other cubic channels", "design": {"channel": "Si", "host": "Mg", "guest": "Ge", "share": 0.1, "nitrogen": 0.3}, "what": "one periodic stack of amorphous Mg₀.₉Ge₀.₁O₀.₆₇N₀.₂₉ and Si(001), with two interfaces", "formula": "Mg69Ge8N26O62Si88", "method": "A stack is periodic, with two abrupt interfaces on Si(001), and has no native oxide, interlayer, hydrogen or fixed charge. The insulator has just enough extra anions to take the electrons of the faces' cut bonds. The insulator was melted and quenched between the faces by the learned potential PET-MAD, with every mass set to 25 u, under restraints that keep the channel whole, its back bonds free of anions, the anions apart and the film unpolarised. Then r²SCAN relaxed it for up to about eight steps at one k-point, with the channel's inner planes held, and lined up the two sides by the potentials at their atoms. The insulator's edges are medians over 6 cells of the glass alone, which PET-MAD quenched and r²SCAN relaxed. They are from PBE0 with 1/ε∞ of exact exchange, in one snapshot of PET-MAD's zero-point and 300 K vibrations. The channel's edges are HSE06's at r²SCAN's lattice, with the valence edge raised as spin–orbit coupling raises r²SCAN's. The code is our DFT code, but for the channel's lattice and spin–orbit shift and the glass's ε∞, which are VASP's.", "check_against_measurements": {"summary": "This method failed its check, against internal photoemission from one group on 12 channels and photoemission from seven groups on silicon. Between channels, a change in the insulator's conduction edge over the channel's valence edge was 0.68 eV off (root mean square), where 0.5 was allowed and predicting no change gives 0.70. A change of insulator was 0.69 eV off for electrons, against 0.64, and 0.87 for holes, against 0.92. Without silica, both were about twice as far off as predicting no change. Against internal photoemission, the conduction edges of insulators other than silica lay 0.5 eV too low on silicon, on average, and 0.5 eV too high on germanium. Barriers for holes were 0.7 eV too high on average, and Al₂O₃'s and HfO₂'s on silicon 0.9 to 2.3 eV too high. Nine of the alloy channels weren't compared, SiGe among them. The channel's gap, which the barrier for electrons subtracts, is unchecked, as are the density, the permittivity and the bonds.", "properties": {}}, "caveats": ["The potential feels no long-range field, and it sets where the ions near the interface end up, and so the interface's dipole. Melting eight pairs again in r²SCAN moved their mean barriers by up to 0.7 eV, and the standard errors leave that out.", "A stack has a gap if r²SCAN gives it over 0.3 eV at its one k-point. The others are averaged in, and the mean is unsound if they are the majority.", "By our own rule, a cell is partly crystallised if its cations' strongest Bragg peak is over half a perfect crystal's. Glassy ones have 0.15 to 0.4 of it, and some lie between.", "The hybrid's gaps of these glasses can miss those of real films by about 2 eV either way. Silica's is 9.9 eV against a measured 8.9 (Afanas'ev and Stesmans, 2000)."], "against_photoemission": "This very pair wasn't compared. In the check's MgO on Si, the insulator's conduction edge over the channel's valence edge is 0.80 eV below one group's measured value, and the barrier for holes is 0.31 eV above what follows from that group's gap of the insulator. Nitrogen moves the valence edge, and this design may miss by another amount.", "this_stack": {"electron_barrier_ev": 0.832, "hole_barrier_ev": 1.778, "r2scan_gap_at_one_k_point_ev": 0.332}, "mean_of_all_stacks": {"electron_barrier_ev": null, "hole_barrier_ev": null, "percent_with_a_gap": 40.0}, "partly_crystallised": false, "strongest_bragg_peak_of_the_cations": 0.272, "mean_atom_of_the_channel_faces": {"bonds_to_insulator_anions": 1.875, "bonds_to_insulator_cations": 0.375, "bonds_along_the_face": 0.0, "share_with_under_four_bonds": 0.062}, "largest_force_left_ev_angstrom": 0.107, "quench_ps": 14.7, "structure_from_learned_potential": {"lattice_angstrom": [[10.88, 0.0, 0.0], [0.0, 10.88, 0.0], [0.0, 0.0, 32.353]], "sites_fractional": [["Si", 0.9894, 0.9812, 0.4148], ["Si", 0.2747, 0.2729, 0.4263], ["Si", 0.051, 0.5357, 0.4234], ["Si", 0.2123, 0.7099, 0.4165], ["Si", 0.5181, 0.0318, 0.4204], ["Si", 0.7469, 0.2354, 0.4179], ["Si", 0.4846, 0.4888, 0.4229], ["Si", 0.7893, 0.7743, 0.4265], ["Si", 0.1337, 0.3784, 0.3809], ["Si", 0.3743, 0.1332, 0.3781], ["Si", 0.1235, 0.8647, 0.3734], ["Si", 0.3769, 0.6247, 0.3787], ["Si", 0.6298, 0.381, 0.3802], ["Si", 0.881, 0.1261, 0.3752], ["Si", 0.632, 0.8752, 0.3829], ["Si", 0.8849, 0.6251, 0.3824], ["Si", 0.0065, 0.2563, 0.3369], ["Si", 0.2527, 0.0009, 0.3368], ["Si", 0.9955, 0.7442, 0.3343], ["Si", 0.2525, 0.5007, 0.3362], ["Si", 0.5028, 0.2553, 0.3366], ["Si", 0.7496, 0.9984, 0.3366], ["Si", 0.5041, 0.7546, 0.3386], ["Si", 0.7555, 0.504, 0.3384], ["Si", 0.125, 0.125, 0.2942], ["Si", 0.375, 0.375, 0.2942], ["Si", 0.125, 0.625, 0.2942], ["Si", 0.375, 0.875, 0.2942], ["Si", 0.625, 0.125, 0.2942], ["Si", 0.875, 0.375, 0.2942], ["Si", 0.625, 0.625, 0.2942], ["Si", 0.875, 0.875, 0.2942], ["Si", 0.0, 0.0, 0.2522], ["Si", 0.25, 0.25, 0.2522], ["Si", 0.0, 0.5, 0.2522], ["Si", 0.25, 0.75, 0.2522], ["Si", 0.5, 0.0, 0.2522], ["Si", 0.75, 0.25, 0.2522], ["Si", 0.5, 0.5, 0.2522], ["Si", 0.75, 0.75, 0.2522], ["Si", 0.125, 0.375, 0.2102], ["Si", 0.375, 0.125, 0.2102], ["Si", 0.125, 0.875, 0.2102], ["Si", 0.375, 0.625, 0.2102], ["Si", 0.625, 0.375, 0.2102], ["Si", 0.875, 0.125, 0.2102], ["Si", 0.625, 0.875, 0.2102], ["Si", 0.875, 0.625, 0.2102], ["Si", 0.0, 0.25, 0.1681], ["Si", 0.25, 0.0, 0.1681], ["Si", 0.0, 0.75, 0.1681], ["Si", 0.25, 0.5, 0.1681], ["Si", 0.5, 0.25, 0.1681], ["Si", 0.75, 0.0, 0.1681], ["Si", 0.5, 0.75, 0.1681], ["Si", 0.75, 0.5, 0.1681], ["Si", 0.125, 0.125, 0.1261], ["Si", 0.375, 0.375, 0.1261], ["Si", 0.125, 0.625, 0.1261], ["Si", 0.375, 0.875, 0.1261], ["Si", 0.625, 0.125, 0.1261], ["Si", 0.875, 0.375, 0.1261], ["Si", 0.625, 0.625, 0.1261], ["Si", 0.875, 0.875, 0.1261], ["Si", 0.0017, 0.9938, 0.0815], ["Si", 0.2571, 0.2432, 0.0822], ["Si", 0.0017, 0.4937, 0.0829], ["Si", 0.2443, 0.7596, 0.0835], ["Si", 0.5028, 0.9963, 0.0828], ["Si", 0.7541, 0.2484, 0.0833], ["Si", 0.4979, 0.4976, 0.0833], ["Si", 0.7595, 0.7433, 0.0842], ["Si", 0.1345, 0.3723, 0.0413], ["Si", 0.3782, 0.1134, 0.0371], ["Si", 0.1241, 0.872, 0.0339], ["Si", 0.3751, 0.6392, 0.0448], ["Si", 0.6175, 0.3603, 0.0412], ["Si", 0.8852, 0.128, 0.0404], ["Si", 0.6384, 0.8709, 0.0435], ["Si", 0.8743, 0.6128, 0.0394], ["Si", 0.042, 0.2257, 0.9967], ["Si", 0.2389, 0.0132, 0.9892], ["Si", 0.0232, 0.7071, 0.9954], ["Si", 0.2498, 0.5187, 0.0038], ["Si", 0.5198, 0.2183, 0.9919], ["Si", 0.7411, 0.014, 0.0008], ["Si", 0.5255, 0.7347, 0.0026], ["Si", 0.7178, 0.503, 0.9997], ["N", 0.2966, 0.051, 0.7243], ["Mg", 0.5443, 0.6801, 0.7835], ["N", 0.0126, 0.7597, 0.5235], ["N", 0.9824, 0.0147, 0.8894], ["O", 0.6579, 0.6695, 0.7347], ["Mg", 0.5751, 0.4019, 0.7376], ["N", 0.4809, 0.4868, 0.7861], ["O", 0.968, 0.3891, 0.6399], ["O", 0.211, 0.4334, 0.9015], ["N", 0.9376, 0.7953, 0.8348], ["O", 0.5066, 0.4569, 0.6841], ["Mg", 0.7408, 0.8642, 0.6148], ["Mg", 0.0369, 0.2455, 0.7889], ["Mg", 0.4367, 0.9674, 0.7559], ["O", 0.4846, 0.7053, 0.6345], ["N", 0.1565, 0.1415, 0.9725], ["Mg", 0.5946, 0.6175, 0.5931], ["Mg", 0.2351, 0.2251, 0.7356], ["Mg", 0.0545, 0.3348, 0.5851], ["Mg", 0.9319, 0.0567, 0.6557], ["Mg", 0.1853, 0.3615, 0.5126], ["N", 0.2579, 0.3129, 0.7917], ["N", 0.2558, 0.5446, 0.6317], ["Mg", 0.066, 0.6771, 0.8052], ["O", 0.3364, 0.0258, 0.6309], ["Mg", 0.876, 0.8616, 0.9144], ["O", 0.6494, 0.7901, 0.8185], ["Mg", 0.6811, 0.1984, 0.8038], ["Mg", 0.0661, 0.5045, 0.7332], ["Mg", 0.2152, 0.9539, 0.6712], ["Mg", 0.4927, 0.9758, 0.9453], ["O", 0.9953, 0.6075, 0.6858], ["O", 0.2569, 0.2846, 0.6787], ["Mg", 0.1178, 0.8823, 0.5564], ["Mg", 0.3229, 0.5629, 0.8811], ["O", 0.7098, 0.5173, 0.632], ["O", 0.4268, 0.8118, 0.8732], ["Mg", 0.3835, 0.15, 0.673], ["N", 0.4638, 0.0195, 0.4678], ["Mg", 0.8257, 0.6118, 0.9306], ["N", 0.2953, 0.962, 0.941], ["Mg", 0.6169, 0.357, 0.6486], ["Ge", 0.3114, 0.4815, 0.7872], ["Mg", 0.0891, 0.5942, 0.5225], ["O", 0.7447, 0.7149, 0.4695], ["Mg", 0.7974, 0.8854, 0.8032], ["O", 0.6006, 0.6065, 0.9908], ["O", 0.5564, 0.0421, 0.8948], ["O", 0.522, 0.5514, 0.4666], ["Mg", 0.7917, 0.5503, 0.7651], ["O", 0.2577, 0.1793, 0.8758], ["Mg", 0.5279, 0.4583, 0.9451], ["Mg", 0.5759, 0.948, 0.8436], ["Mg", 0.5568, 0.7182, 0.9049], ["N", 0.4841, 0.2655, 0.9429], ["Mg", 0.8544, 0.5022, 0.6714], ["Ge", 0.8499, 0.2863, 0.7302], ["Ge", 0.599, 0.3602, 0.5477], ["O", 0.4286, 0.0618, 0.8138], ["O", 0.8108, 0.9756, 0.9583], ["O", 0.9882, 0.9991, 0.532], ["O", 0.5584, 0.1848, 0.6582], ["Mg", 0.4773, 0.8873, 0.6587], ["O", 0.3846, 0.3795, 0.4298], ["N", 0.232, 0.2325, 0.4733], ["Mg", 0.8619, 0.8823, 0.5087], ["O", 0.2529, 0.5255, 0.5247], ["O", 0.3451, 0.4624, 0.9706], ["Mg", 0.8908, 0.1171, 0.9317], ["O", 0.9604, 0.2684, 0.9573], ["Mg", 0.6663, 0.5928, 0.502], ["O", 0.8129, 0.0304, 0.6105], ["O", 0.8468, 0.2615, 0.7857], ["N", 0.2607, 0.0145, 0.5379], ["Mg", 0.0658, 0.5502, 0.6296], ["Ge", 0.3134, 0.6965, 0.6335], ["O", 0.0895, 0.0179, 0.4498], ["Mg", 0.9227, 0.022, 0.739], ["O", 0.5754, 0.2253, 0.7544], ["N", 0.5771, 0.9391, 0.7108], ["Mg", 0.8922, 0.672, 0.5587], ["Mg", 0.3699, 0.1462, 0.5049], ["O", 0.8334, 0.8579, 0.7431], ["O", 0.1288, 0.5971, 0.9824], ["O", 0.7403, 0.0422, 0.8223], ["O", 0.23, 0.6948, 0.9099], ["N", 0.0394, 0.9521, 0.693], ["O", 0.6847, 0.2901, 0.5911], ["N", 0.7192, 0.7366, 0.5646], ["N", 0.2434, 0.595, 0.8218], ["Mg", 0.1543, 0.0745, 0.9112], ["N", 0.9818, 0.5145, 0.5697], ["Mg", 0.2943, 0.3134, 0.9383], ["Mg", 0.6416, 0.1188, 0.7084], ["Ge", 0.2817, 0.8437, 0.9006], ["Mg", 0.2277, 0.131, 0.5907], ["Mg", 0.3557, 0.8915, 0.4923], ["Ge", 0.6066, 0.8481, 0.5454], ["O", 0.7997, 0.2243, 0.8936], ["O", 0.7316, 0.7678, 0.6653], ["O", 0.8055, 0.2771, 0.4605], ["O", 0.5678, 0.9392, 0.5971], ["O", 0.0542, 0.1561, 0.6176], ["N", 0.8976, 0.8796, 0.4411], ["Mg", 0.1798, 0.3318, 0.8545], ["Mg", 0.32, 0.4579, 0.5787], ["O", 0.6421, 0.1283, 0.4297], ["O", 0.616, 0.0934, 0.9828], ["O", 0.9627, 0.7279, 0.9494], ["N", 0.5025, 0.4892, 0.5588], ["Mg", 0.5768, 0.4576, 0.8422], ["O", 0.967, 0.5399, 0.7823], ["Mg", 0.6468, 0.1121, 0.6095], ["N", 0.83, 0.1449, 0.703], ["O", 0.6997, 0.9634, 0.5209], ["Mg", 0.4316, 0.148, 0.8725], ["O", 0.1226, 0.7695, 0.7547], ["Mg", 0.0963, 0.5729, 0.9177], ["Mg", 0.0753, 0.2702, 0.6679], ["O", 0.5031, 0.5459, 0.8913], ["O", 0.2317, 0.3035, 0.571], ["Mg", 0.3743, 0.918, 0.578], ["O", 0.0087, 0.298, 0.8445], ["O", 0.5397, 0.2289, 0.5224], ["Mg", 0.9933, 0.7776, 0.71], ["Mg", 0.8979, 0.3727, 0.5004], ["Mg", 0.4428, 0.248, 0.7957], ["O", 0.7415, 0.5245, 0.8238], ["O", 0.9357, 0.521, 0.8923], ["Mg", 0.2446, 0.0714, 0.8232], ["Ge", 0.0362, 0.9292, 0.8435], ["Mg", 0.0767, 0.8464, 0.474], ["N", 0.7359, 0.4592, 0.9507], ["N", 0.2049, 0.9033, 0.8524], ["Mg", 0.6247, 0.0982, 0.4916], ["N", 0.0511, 0.0447, 0.7956], ["Mg", 0.912, 0.4485, 0.8349], ["N", 0.4611, 0.7861, 0.5314], ["O", 0.737, 0.7412, 0.9034], ["Mg", 0.3268, 0.4512, 0.6813], ["O", 0.2445, 0.7752, 0.4614], ["N", 0.7629, 0.4227, 0.7184], ["Mg", 0.2808, 0.7118, 0.7347], ["O", 0.4032, 0.7905, 0.7711], ["O", 0.2448, 0.7999, 0.5978], ["O", 0.505, 0.7994, 0.9579], ["Mg", 0.1492, 0.951, 0.7486], ["O", 0.2522, 0.5266, 0.7332], ["Mg", 0.8696, 0.3696, 0.92], ["Mg", 0.6061, 0.6107, 0.6764], ["Mg", 0.8929, 0.1439, 0.8483], ["Mg", 0.3163, 0.7724, 0.8227], ["Mg", 0.4086, 0.6058, 0.5139], ["Mg", 0.9304, 0.1135, 0.5707], ["Mg", 0.82, 0.4315, 0.5897], ["Ge", 0.6945, 0.8251, 0.7154], ["O", 0.5563, 0.2718, 0.8463], ["Mg", 0.1043, 0.1109, 0.5018], ["O", 0.0259, 0.4868, 0.4714], ["O", 0.0311, 0.3109, 0.7287], ["O", 0.7392, 0.4391, 0.5279], ["O", 0.9987, 0.2564, 0.533], ["Mg", 0.7795, 0.6878, 0.8483], ["O", 0.3084, 0.7915, 0.6795], ["Mg", 0.6307, 0.2072, 0.9042]]}, "structure_after_r2scan": {"lattice_angstrom": [[10.88, 0.0, 0.0], [0.0, 10.88, 0.0], [0.0, 0.0, 32.353]], "sites_fractional": [["Si", 0.9862, 0.9816, 0.4165], ["Si", 0.2679, 0.2761, 0.4281], ["Si", 0.0447, 0.5388, 0.4256], ["Si", 0.2119, 0.7085, 0.4182], ["Si", 0.5096, 0.0338, 0.4223], ["Si", 0.7394, 0.2332, 0.4194], ["Si", 0.4773, 0.4888, 0.4238], ["Si", 0.7815, 0.7778, 0.4276], ["Si", 0.1265, 0.3813, 0.381], ["Si", 0.3656, 0.1343, 0.3781], ["Si", 0.1222, 0.8644, 0.3751], ["Si", 0.3729, 0.6243, 0.379], ["Si", 0.6266, 0.3831, 0.3819], ["Si", 0.8796, 0.1283, 0.3773], ["Si", 0.6253, 0.876, 0.3822], ["Si", 0.8807, 0.6259, 0.3823], ["Si", 0.0045, 0.2546, 0.3373], ["Si", 0.2496, 0.9987, 0.3371], ["Si", 0.9953, 0.7445, 0.3352], ["Si", 0.2503, 0.4993, 0.3366], ["Si", 0.5016, 0.2543, 0.338], ["Si", 0.7493, 0.9992, 0.3377], ["Si", 0.5014, 0.7524, 0.3384], ["Si", 0.7529, 0.503, 0.3388], ["Si", 0.125, 0.125, 0.2942], ["Si", 0.375, 0.375, 0.2942], ["Si", 0.125, 0.625, 0.2942], ["Si", 0.375, 0.875, 0.2942], ["Si", 0.625, 0.125, 0.2942], ["Si", 0.875, 0.375, 0.2942], ["Si", 0.625, 0.625, 0.2942], ["Si", 0.875, 0.875, 0.2942], ["Si", 0.0, 0.0, 0.2522], ["Si", 0.25, 0.25, 0.2522], ["Si", 0.0, 0.5, 0.2522], ["Si", 0.25, 0.75, 0.2522], ["Si", 0.5, 0.0, 0.2522], ["Si", 0.75, 0.25, 0.2522], ["Si", 0.5, 0.5, 0.2522], ["Si", 0.75, 0.75, 0.2522], ["Si", 0.125, 0.375, 0.2102], ["Si", 0.375, 0.125, 0.2102], ["Si", 0.125, 0.875, 0.2102], ["Si", 0.375, 0.625, 0.2102], ["Si", 0.625, 0.375, 0.2102], ["Si", 0.875, 0.125, 0.2102], ["Si", 0.625, 0.875, 0.2102], ["Si", 0.875, 0.625, 0.2102], ["Si", 0.0, 0.25, 0.1681], ["Si", 0.25, 0.0, 0.1681], ["Si", 0.0, 0.75, 0.1681], ["Si", 0.25, 0.5, 0.1681], ["Si", 0.5, 0.25, 0.1681], ["Si", 0.75, 0.0, 0.1681], ["Si", 0.5, 0.75, 0.1681], ["Si", 0.75, 0.5, 0.1681], ["Si", 0.125, 0.125, 0.1261], ["Si", 0.375, 0.375, 0.1261], ["Si", 0.125, 0.625, 0.1261], ["Si", 0.375, 0.875, 0.1261], ["Si", 0.625, 0.125, 0.1261], ["Si", 0.875, 0.375, 0.1261], ["Si", 0.625, 0.625, 0.1261], ["Si", 0.875, 0.875, 0.1261], ["Si", 0.9995, 0.9957, 0.082], ["Si", 0.2546, 0.2452, 0.0828], ["Si", 0.0002, 0.496, 0.0836], ["Si", 0.2423, 0.7608, 0.0843], ["Si", 0.5004, 0.9993, 0.0833], ["Si", 0.7513, 0.2507, 0.0841], ["Si", 0.4961, 0.4999, 0.0838], ["Si", 0.7574, 0.7453, 0.0847], ["Si", 0.1317, 0.3751, 0.0422], ["Si", 0.3747, 0.1166, 0.0376], ["Si", 0.1218, 0.8741, 0.0349], ["Si", 0.3729, 0.6416, 0.0457], ["Si", 0.615, 0.3636, 0.0421], ["Si", 0.8816, 0.1316, 0.0417], ["Si", 0.6359, 0.8747, 0.0448], ["Si", 0.8712, 0.6145, 0.0402], ["Si", 0.0351, 0.231, 0.9986], ["Si", 0.2331, 0.0172, 0.9908], ["Si", 0.0193, 0.7109, 0.9972], ["Si", 0.2459, 0.5231, 0.0051], ["Si", 0.5153, 0.2236, 0.9934], ["Si", 0.7367, 0.0187, 0.0026], ["Si", 0.5224, 0.7395, 0.0042], ["Si", 0.7141, 0.5069, 0.0009], ["N", 0.2845, 0.0674, 0.7265], ["Mg", 0.5334, 0.6944, 0.7846], ["N", 0.0039, 0.7741, 0.5243], ["N", 0.976, 0.024, 0.8918], ["O", 0.6463, 0.6864, 0.736], ["Mg", 0.5663, 0.4191, 0.7389], ["N", 0.4712, 0.5018, 0.7881], ["O", 0.9648, 0.4056, 0.6445], ["O", 0.205, 0.4458, 0.9032], ["N", 0.9283, 0.8072, 0.8374], ["O", 0.4958, 0.4751, 0.6858], ["Mg", 0.725, 0.8832, 0.616], ["Mg", 0.0261, 0.2587, 0.7911], ["Mg", 0.4246, 0.9813, 0.7569], ["O", 0.4726, 0.7238, 0.636], ["N", 0.1464, 0.1422, 0.9759], ["Mg", 0.5772, 0.638, 0.5931], ["Mg", 0.2239, 0.2414, 0.7379], ["Mg", 0.0406, 0.3545, 0.5886], ["Mg", 0.9188, 0.0726, 0.658], ["Mg", 0.1645, 0.3688, 0.5138], ["N", 0.2488, 0.3262, 0.7946], ["N", 0.244, 0.5602, 0.6331], ["Mg", 0.0572, 0.6898, 0.8069], ["O", 0.3249, 0.0411, 0.6328], ["Mg", 0.8716, 0.8685, 0.9155], ["O", 0.64, 0.802, 0.8207], ["Mg", 0.6724, 0.2121, 0.8049], ["Mg", 0.0545, 0.5174, 0.7342], ["Mg", 0.2022, 0.9701, 0.6729], ["Mg", 0.4864, 0.9823, 0.9466], ["O", 0.9823, 0.625, 0.6885], ["O", 0.2485, 0.3015, 0.6814], ["Mg", 0.1115, 0.8956, 0.5572], ["Mg", 0.3152, 0.5761, 0.8826], ["O", 0.6965, 0.5332, 0.6326], ["O", 0.4181, 0.8206, 0.8747], ["Mg", 0.3715, 0.166, 0.6747], ["N", 0.4586, 0.031, 0.47], ["Mg", 0.8186, 0.6191, 0.9317], ["N", 0.2903, 0.9693, 0.9428], ["Mg", 0.5986, 0.3758, 0.6479], ["Ge", 0.3012, 0.496, 0.7889], ["Mg", 0.0734, 0.6036, 0.5261], ["O", 0.7326, 0.7125, 0.4684], ["Mg", 0.7885, 0.8973, 0.805], ["O", 0.5981, 0.6116, 0.9934], ["O", 0.5485, 0.0503, 0.8963], ["O", 0.5056, 0.5547, 0.4678], ["Mg", 0.783, 0.5677, 0.7664], ["O", 0.2506, 0.193, 0.8798], ["Mg", 0.5226, 0.4645, 0.9462], ["Mg", 0.5661, 0.9606, 0.8442], ["Mg", 0.5498, 0.7276, 0.9055], ["N", 0.4791, 0.2714, 0.9448], ["Mg", 0.8427, 0.5168, 0.672], ["Ge", 0.8403, 0.3028, 0.7322], ["Ge", 0.5832, 0.3752, 0.5482], ["O", 0.4194, 0.0749, 0.8158], ["O", 0.8061, 0.9805, 0.9601], ["O", 0.982, 0.0174, 0.5372], ["O", 0.546, 0.2028, 0.6595], ["Mg", 0.463, 0.9059, 0.6603], ["O", 0.3819, 0.3753, 0.4315], ["N", 0.2202, 0.2389, 0.475], ["Mg", 0.8632, 0.9077, 0.5098], ["O", 0.2357, 0.5336, 0.5255], ["O", 0.3407, 0.4678, 0.9717], ["Mg", 0.885, 0.1245, 0.9338], ["O", 0.956, 0.2768, 0.9591], ["Mg", 0.646, 0.6046, 0.5029], ["O", 0.7981, 0.05, 0.6131], ["O", 0.8369, 0.2796, 0.7882], ["N", 0.253, 0.0268, 0.5393], ["Mg", 0.054, 0.5693, 0.6325], ["Ge", 0.302, 0.7121, 0.6346], ["O", 0.0836, 0.0112, 0.4533], ["Mg", 0.9099, 0.0363, 0.7412], ["O", 0.5657, 0.2423, 0.756], ["N", 0.5657, 0.9563, 0.7125], ["Mg", 0.8804, 0.6932, 0.5603], ["Mg", 0.3638, 0.1564, 0.5069], ["O", 0.8215, 0.8718, 0.745], ["O", 0.1244, 0.6015, 0.9844], ["O", 0.7317, 0.0553, 0.8234], ["O", 0.222, 0.7062, 0.9124], ["N", 0.0277, 0.969, 0.6956], ["O", 0.6689, 0.3078, 0.5917], ["N", 0.708, 0.7543, 0.5668], ["N", 0.2337, 0.6087, 0.8242], ["Mg", 0.1479, 0.0819, 0.9134], ["N", 0.966, 0.5367, 0.5746], ["Mg", 0.2901, 0.3211, 0.9375], ["Mg", 0.6296, 0.1367, 0.7095], ["Ge", 0.274, 0.8541, 0.9019], ["Mg", 0.2145, 0.1442, 0.5921], ["Mg", 0.3474, 0.9012, 0.4935], ["Ge", 0.6, 0.8645, 0.5443], ["O", 0.7932, 0.2306, 0.896], ["O", 0.7196, 0.7858, 0.6664], ["O", 0.7776, 0.2568, 0.4671], ["O", 0.5555, 0.9588, 0.5967], ["O", 0.043, 0.1706, 0.6205], ["N", 0.8878, 0.8838, 0.4416], ["Mg", 0.1705, 0.3446, 0.8563], ["Mg", 0.3051, 0.4714, 0.5794], ["O", 0.6336, 0.125, 0.4263], ["O", 0.6125, 0.0995, 0.9851], ["O", 0.958, 0.733, 0.9513], ["N", 0.4877, 0.5039, 0.5603], ["Mg", 0.5678, 0.4703, 0.8433], ["O", 0.9581, 0.5534, 0.784], ["Mg", 0.632, 0.13, 0.6103], ["N", 0.8179, 0.1602, 0.7062], ["O", 0.6944, 0.979, 0.5199], ["Mg", 0.4242, 0.1579, 0.8739], ["O", 0.1125, 0.7859, 0.7574], ["Mg", 0.0887, 0.584, 0.9182], ["Mg", 0.0687, 0.2836, 0.6703], ["O", 0.4951, 0.5553, 0.8933], ["O", 0.2162, 0.3168, 0.5728], ["Mg", 0.3676, 0.9338, 0.5793], ["O", 0.9993, 0.3094, 0.8472], ["O", 0.5288, 0.2414, 0.5234], ["Mg", 0.9822, 0.7939, 0.7122], ["Mg", 0.876, 0.3741, 0.4997], ["Mg", 0.4334, 0.2628, 0.7971], ["O", 0.732, 0.5378, 0.8253], ["O", 0.9287, 0.5303, 0.8934], ["Mg", 0.2345, 0.0865, 0.8249], ["Ge", 0.0279, 0.941, 0.845], ["Mg", 0.0695, 0.8329, 0.4718], ["N", 0.7301, 0.465, 0.9516], ["N", 0.1973, 0.917, 0.8542], ["Mg", 0.6281, 0.1228, 0.4909], ["N", 0.0403, 0.0592, 0.7985], ["Mg", 0.9013, 0.4592, 0.8354], ["N", 0.4555, 0.795, 0.532], ["O", 0.7299, 0.7493, 0.9054], ["Mg", 0.3162, 0.4683, 0.6829], ["O", 0.2442, 0.7703, 0.4641], ["N", 0.7551, 0.4402, 0.7208], ["Mg", 0.2687, 0.7265, 0.7358], ["O", 0.3928, 0.804, 0.7723], ["O", 0.237, 0.8151, 0.5982], ["O", 0.5006, 0.8051, 0.9597], ["Mg", 0.1378, 0.9672, 0.7505], ["O", 0.2407, 0.5412, 0.7352], ["Mg", 0.8659, 0.3767, 0.9207], ["Mg", 0.5955, 0.6286, 0.6769], ["Mg", 0.8852, 0.154, 0.8499], ["Mg", 0.3062, 0.7856, 0.8237], ["Mg", 0.3882, 0.6184, 0.5127], ["Mg", 0.9185, 0.1331, 0.5739], ["Mg", 0.8016, 0.4521, 0.5882], ["Ge", 0.6826, 0.8418, 0.7166], ["O", 0.5485, 0.2837, 0.8483], ["Mg", 0.1045, 0.109, 0.5034], ["O", 0.0128, 0.4881, 0.473], ["O", 0.0231, 0.3231, 0.7314], ["O", 0.7235, 0.4515, 0.5272], ["O", 0.9772, 0.2783, 0.5375], ["Mg", 0.771, 0.6999, 0.8497], ["O", 0.2941, 0.8066, 0.6808], ["Mg", 0.624, 0.2155, 0.905]]}, "definitions": "The barrier for holes is the channel's valence edge less the insulator's, and that for electrons is the insulator's conduction edge less the channel's. By our own rule, the glass's valence edge passes over one filled level for every 20 anions, which in oxides usually puts it 0.2 to 0.7 eV under the highest, and with nitrogen can put it further. Its conduction edge passes over up to as many empty levels that are spread over fewer than ten atoms.", "notes_on_the_results": {"why_null": "Most of this design's stacks have no gap, so charge can cross their interfaces and pin the line-up. The mean barriers are left null, as are those of each stack with no gap."}, "run_times": ["r²SCAN and HSE06 on the channel's crystal in our DFT code (8 atoms): 26 s on 16 vCPUs (Intel Xeon).", "melt, quench and vibrations of the glass with PET-MAD, 6 runs (135 atoms): 2,316 to 2,453 s each on 4 vCPUs (AMD EPYC).", "r²SCAN relaxation of the glass in our DFT code, 6 runs (135 atoms): 157 to 928 s each on 16 vCPUs (Intel Xeon).", "levels of the glass in our DFT code, once with HSE06 and twice with dielectric-dependent PBE0, 6 runs (135 atoms): 361 to 932 s each on 16 vCPUs (AMD EPYC, Intel Xeon).", "melt and quench of the insulator on the channel with PET-MAD, 10 runs (253 atoms): 505 to 1,545 s each on 16 vCPUs (AMD EPYC, Intel Xeon).", "r²SCAN relaxation of the stack in our DFT code, 10 runs (253 atoms): 168 to 289 s each on 16 vCPUs (AMD EPYC, Intel Xeon)."]}